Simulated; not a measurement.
{"step": "RhCl(CO)2* → RhCl(CO)* + CO*", "covered_by": "CH3*, 12 in the cell, or 7.6 a nm²", "face": "MnP-type RhSi(011)", "about": "Part of a network of reactions for the thermal atomic layer deposition of RhSi on itself. The slab was cut from the crystal at rev-vdW-DF2's lattice (a = 5.570, b = 3.107, c = 6.393 Å), and is 7.0 Å thick, with its lowest 50% of atoms held and Si outermost. In rev-vdW-DF2 it had the lowest surface energy of 38 endings of 9 low-index faces that aren't polar, each in its smallest cell, at chemical potentials midway between those of the film's equilibria with its two neighbouring solids. In rev-vdW-DF2's tests of this slab with Cl, CO and an adatom, a finer k-mesh than the energies' moved an energy of adsorption by up to 0.02 eV (1.2%), and more held layers by 0.05 eV (3.8%), where the percentages are of those energies' mean size. The film is taken to be this form of the crystal, though it may grow in another, or be amorphous.", "method": "Plane-wave PAW DFT in our DFT code. rev-vdW-DF2 made the structures and vibrations, from starts that learned potentials proposed, and r²SCAN+rVV10, optB88-vdW and RPBE are single points on those structures. optB88-vdW is close kin to rev-vdW-DF2, so their agreement shows little. RPBE has no dispersion, so it binds large fragments too weakly, to the slab and to each other. A star marks what is adsorbed. Energies are electronic, with no zero-point energy unless they say so. PET-MAD ran with D3 dispersion. The slab is Rh48Si48, with its lowest 48 atoms held, in a cell of 1.58 nm² by 22.5 Å, with a dipole correction. Its k-mesh is 2×2 shifted for structures and 2×2 shifted for energies, which are extrapolated from a Gaussian smearing of 0.2 eV. Each energy had a search for lower electronic states. rev-vdW-DF2's also tested for a magnet, and the other methods have spin only where it found one. In a bond or a structure the slab's atoms are marked (s) and the layer's (l), and z is from the slab's highest atom under the layer alone. Atoms count as bonded within 1.22 times the sum of their covalent radii plus 0.1 Å, and hollows of different stacking aren't told apart. Wavenumbers are with the slab held still, so by the reduced mass the stretch of a bond to one of its atoms is too low, by up to about half where that atom is much the lighter. The layer is held still too, so the stretch of a heavy atom's bond to one of its light atoms can be several times too low. The layer's copies are spectators, and whatever the equation names is added to them. Every structure has that same count, which stay whole on the slab but are arranged anew, and its energy is taken against the layer alone, as its own search arranged it, which needn't be the lowest way. What is added can squeeze the spectators into the rest of a small cell, which can cost more than on a wide face at this coverage. Only a metal atom that is added, bare or in a complex, may bond to spectators, and not if one of its ligands is their like. Any other bond to one counts as another species, and so as another step. Whether such a layer would form, or last at a process's temperature, isn't tested here. Each reactant and product is at its lowest found, in a cell of its own with the whole layer. But RhCl(CO)2* was sought by landing the free molecule, so a lower form may lie behind a barrier. A path may pass through such a form, and the values still count from the given one.", "the_layer_alone_in_rev-vdW-DF2": {"copies_by_their_bonds": {"C to 1 Si": 8, "C to 1 Rh": 4}}, "search": "The learned potential PET-MAD began 18 scans and 40 guesses with the bonds half made, tried tops in 64 further arrangements of the spectators, and refined the lowest. DFT tried 1 of its lowest paths, and a lower one may exist. Moves between sites, of the spectators too, are taken to be faster than the step.", "known_errors": ["Against 15 barriers of small molecules on Ru, Rh, Ir and NiAl, derived from measurements (three are those of functionals that match molecular beams, one of them RPBE), the mean absolute error was 0.41 eV (46% of the mean size) in rev-vdW-DF2, 0.50 (55%) in r²SCAN+rVV10, 0.35 (39%) in optB88-vdW and 0.16 (18%) in RPBE. On average rev-vdW-DF2 put the 7 from the gas 0.56 eV (77%) too low, the 5 splittings on the surface 0.29 eV (31%) too low and the 3 recombinations 0.28 eV (22%) too high. In rev-vdW-DF2, 29 differences between them of over 0.2 eV (0.87 on average) were 58% off, and 86% had the right sign. So rev-vdW-DF2 missed our pass mark (0.2 eV and 25%, with differences under 50% off and 85% right in sign). RPBE met it. Trends between faces are barely tested. No measured case had a halogen, a precursor or a large ligand, or was on Mo or a silicide.", "In all 26 whole reactions that were checked against tabulated enthalpies (of metal halides, carbonyls and RuO₄), all four methods put the way from the gaseous precursor to the film too far uphill, by a mean 1.6 to 1.9 eV a molecule (47% to 57% of the mean size). Their spread doesn't show this error, and how it's shared among the steps is unknown.", "That check is of clean faces. Among spectators only two values were checked, water's binding among O on Ru and CO's barrier to burning among O on Rh (with 0.44 of a layer, against the measured 0.5), and the mean absolute error was 0.18 eV (20% of the mean size) in rev-vdW-DF2, 0.33 (37%) in r²SCAN+rVV10, 0.18 (21%) in optB88-vdW and 0.27 (30%) in RPBE. These are too few for a pass.", "A lower arrangement may exist. A fragment that is no step's reactant has seldom had such a start.", "Of 161 random states and tops on covered faces, a search twice as long from another seed found one lower by over 0.1 eV for 29 (18%), by 1.12 eV at most, and only a higher one for 25. It found one for 1 of the 2 that had none.", "In 14 random cases with no spin in the narrower cells, VASP's r²SCAN+rVV10 gave the saddles' heights over their two ends within 0.008 eV of this program's on average (1.0% of their mean size), and 0.04 eV at worst."], "outcome": "On the lowest proposed path DFT found no saddle, and its start relaxed straight to the products. The top is no stationary point: DFT relaxed it with its reacting coordinates held where PET-MAD's path was highest, and with springs on any other bond within the adsorbate that was about to part.", "top_above_the_reactants_eV": {"covered": {"r²SCAN+rVV10": 0.52, "optB88-vdW": 0.42, "RPBE": 0.39}, "clean": {"rev-vdW-DF2": 0.51, "r²SCAN+rVV10": 0.55, "optB88-vdW": 0.41, "RPBE": 0.13}}, "top_above_the_free_molecule_eV": {"covered": {"rev-vdW-DF2": -1.49, "r²SCAN+rVV10": -1.64, "optB88-vdW": -1.44, "RPBE": 0.94, "range": "2.58 eV, 187% of their mean size (0.20 eV without RPBE)", "signs": "differ, but only by RPBE's"}, "clean": {"rev-vdW-DF2": -3.01, "r²SCAN+rVV10": -3.28, "optB88-vdW": -3.05, "RPBE": -1.87}}, "entrance": "PET-MAD pressed the molecule through the layer onto the slab and lifted it off in several ways, and DFT relaxed only the highest point of the lowest one or two, with the height of its centre held and springs that keep its bonds from stretching far, which can raise it. A point whose layer then moved by over 0.8 Å is passed over, so the easiest way in may be lower. It lay 5.2 Å from the slab, and at -0.13 eV against the free molecule in rev-vdW-DF2. So no clear barrier over the gas was seen, but the potential may hide one further in. The layer moved by up to 0.3 Å in that relaxation, so a point further in may lie higher.", "rates": {"about": "By transition-state theory, at kT/h over the highest in free energy of the top and the two sides, with no tunnelling, diffusion or count of equivalent paths. Where two fragments meet, a constant is per site, and is to be multiplied by both coverages. The adsorbate's atoms vibrate harmonically on a rigid slab, with imaginary modes and those under 50 cm⁻¹ raised to that, which understates the entropy of what is loosely bound. They leave out the layer's own vibrations and the entropy of its arrangements. The products apart have no energy here, so no rise to them is counted.", "°C": [200, 300, 400], "forward": {"rev-vdW-DF2_zero_point_change_to_the_top_eV": -0.04, "rev-vdW-DF2_prefactor_over_the_top_at_300_°C_per_s": "1.3e+13", "log10_rate_constant_per_s": {"rev-vdW-DF2": [8.8, 9.6, 10.2], "r²SCAN+rVV10": [8.0, 8.9, 9.6], "optB88-vdW": [9.0, 9.8, 10.3], "RPBE": [9.4, 10.1, 10.6], "range": [1.4, 1.2, 1.0], "range_without_RPBE": [1.0, 0.9, 0.7]}}, "from_the_gas": {"about": "Of an ideal gas that is trapped at every collision, and then either leaves or takes this step, on 15 sites a nm². It assumes a free way to where the path begins, which may be a ready hole in the layer, so the real chance may be orders of magnitude lower.", "collisions_per_site_and_s_at_10_Pa": [5800.0, 5300.0, 4900.0], "log10_chance_per_collision_if_the_way_in_is_free": {"rev-vdW-DF2": [0.0, 0.0, 0.0], "r²SCAN+rVV10": [0.0, 0.0, 0.0], "optB88-vdW": [0.0, 0.0, 0.0], "RPBE": [-16.9, -15.0, -13.7], "range": [16.9, 15.0, 13.7], "range_without_RPBE": [0.0, 0.0, 0.0]}}}, "in_rev-vdW-DF2": {"apart": {"RhCl(CO)2*": "Rh to 4 Rh and 2 Si; C to 1 Rh (×2)"}, "along_the_path": {"top": {"eV_against_the_top_on_the_structures_mesh": 0.0, "parting_Rh1–C4_Å": 3.61, "bonded": "Rh to 4 Rh and 2 Si; C to 1 Rh; C to 2 Rh"}, "after": {"eV_against_the_top_on_the_structures_mesh": -0.22, "parting_Rh1–C4_Å": 2.95, "bonded": "Rh to 4 Rh and 2 Si; C to 1 Rh (×2)"}}, "at_the_top": {"bonds_to_the_slab_Å": {"Rh1–Si(s)": [2.35, 2.39], "Rh1–Rh(s)": [2.73, 2.78, 2.83, 3.03], "C2–Rh(s)": [2.13], "C4–Rh(s)": [1.99, 2.28]}, "own_bonds_Å": {"Rh1–C2": 1.93, "C2–O3": 1.18, "C4–O5": 1.17, "Rh1–Cl6": 2.32}, "bader_charge_e": -1.25, "bader_charges_e": {"Rh1": -0.15, "C2": 0.81, "O3": -1.11, "C4": 0.8, "O5": -1.1, "Cl6": -0.5}, "work_function_eV": {"the_layer_alone": 4.35, "with_it": 4.97}, "wavenumbers_cm-1": "126i 87 107 135 144 159 164 168 205 222 294 324 351 369 391 486 1784 1839", "to_the_nearest_spectators_Å": ["O3–H(l) 2.29", "O3–H(l) 2.46", "Cl6–H(l) 2.47"], "structure_Å": "Rh1 0.00 0.00 0.67; C2 1.12 1.53 1.01; O3 1.45 2.24 1.90; C4 -1.52 -3.28 0.73; O5 -2.02 -3.36 1.78; Cl6 -0.87 -0.42 2.78; Si(s) -0.14 -0.14 -1.71; Rh(s) -2.44 -0.25 -1.11; Rh(s) 1.85 1.18 -0.95; Rh(s) -0.75 2.19 -0.87; Rh(s) -0.41 -2.44 -0.69; Si(s) 1.85 -1.40 0.31; Rh(s) -1.87 -4.78 -0.95; H(l) -0.55 3.30 2.29; H(l) 2.86 4.05 0.99; H(l) -3.17 -1.06 2.12"}}, "notes": ["In RPBE the reactant lies above the free molecule at this structure, so barriers and rates from that state mean little there."], "doubts": ["Some of these results are doubtful; see the notes after them."], "notes_on_the_results": {"doubts": ["RhCl(CO)2*, with the layer, moves an atom of the slab by about 0.76 Å, so it doesn't simply lie on the face as that was cut.", "On PET-MAD 30 of 112 starts of RhCl(CO)2* on the clean face broke up, so it may split as it lands. Its state is only the lowest that stayed whole."]}, "run_times": ["a search for a fragment's layers with the learned potential PET-MAD (176 atoms): 6,219 s on 16 vCPUs (AMD EPYC).", "anneals by molecular dynamics, and relaxations with a learned potential, and not DFT (144 atoms): 70 s on one shared H100.", "relaxations with a learned potential, and not DFT (144 atoms): 1 s on one shared H100.", "rev-vdW-DF2 relaxation of a slab in our DFT code, 5 runs (144 atoms): 134 to 343 s each on 16 vCPUs (AMD EPYC, Intel Xeon).", "rev-vdW-DF2 single point on a slab in our DFT code, with a search for lower electronic states, 3 runs (144 to 150 atoms): 70 to 364 s each on 16 vCPUs (AMD EPYC, Intel Xeon).", "a search for a fragment's poses with the learned potential PET-MAD (102 atoms): 1,365 s on 16 vCPUs (AMD EPYC).", "a search for a step's saddles with the learned potential PET-MAD, 2 runs (102 to 150 atoms): 1,300 to 2,416 s each on 16 vCPUs (AMD EPYC, Intel Xeon).", "a search for a fragment's poses among spectators with the learned potential PET-MAD (150 atoms): 2,415 s on 16 vCPUs (Intel Xeon).", "rev-vdW-DF2 search for a saddle and its ends in our DFT code, with the learned potential PET-MAD choosing the steps (150 atoms): 874 s on 16 vCPUs (Intel Xeon).", "r²SCAN+rVV10 single point on a slab in our DFT code, with a search for lower electronic states, 2 runs (144 to 150 atoms): 180 to 189 s each on 16 vCPUs (AMD EPYC).", "optB88-vdW single point on a slab in our DFT code, with a search for lower electronic states, 2 runs (144 to 150 atoms): 62 to 73 s each on 16 vCPUs (AMD EPYC, Intel Xeon).", "RPBE single point on a slab in our DFT code, with a search for lower electronic states, 2 runs (144 to 150 atoms): 46 to 51 s each on 16 vCPUs (AMD EPYC, Intel Xeon).", "rev-vdW-DF2 force constants of an adsorbate by finite differences in our DFT code (150 atoms): 1,095 s on 16 vCPUs (Intel Xeon)."]}